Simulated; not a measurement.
{"formula": "C8H3ClO3", "space_group": "P-1", "property": "refractive index and optical absorption", "method": {"name": "r²SCAN+rVV10 by independent particles, moved to HSE06's gap, without excitons, local fields, phonons or spin–orbit coupling", "program": "dft", "known_error": "In our tests on three crystals of molecules or rare-gas atoms the refractive index was 6 to 9% too high, partly because their relaxed cells are denser than the measured ones."}, "notes": ["Local fields, which are strong in a molecule or a molecular ion, would lower the index most along its bonds, and can halve the birefringence, though they hardly changed a carbonate's.", "The onsets rest on HSE06's gap, which is too narrow in such crystals, and leave out excitons, which lower a real edge and so take back much of that error, or reverse it. In our two tests, that gap lay 0.3 and 0.4 eV above the measured edge of absorption.", "Coordinates of k are in the reciprocal axes of the conventional cell.", "The remaining notes are on the crystal's structure and ground state.", "In a crystal of molecules, the gap in r²SCAN+rVV10 was typically 35 to 45% narrower than by G₀W₀ in our tests."], "structure": {"cell": {"a": 6.845, "b": 7.646, "c": 13.924, "alpha": 76.68, "beta": 87.8, "gamma": 84.62}, "sites": [["C", "2i", 0.0058, 0.3754, 0.1582], ["C", "2i", 0.0327, 0.4651, 0.2388], ["C", "2i", 0.0499, 0.1984, 0.0072], ["C", "2i", 0.1088, 0.0339, 0.6754], ["C", "2i", 0.1288, 0.7091, 0.9751], ["C", "2i", 0.1553, 0.6159, 0.9], ["C", "2i", 0.1819, 0.2777, 0.1441], ["C", "2i", 0.2087, 0.1882, 0.0682], ["C", "2i", 0.2683, 0.1203, 0.6149], ["C", "2i", 0.3001, 0.159, 0.5137], ["C", "2i", 0.3185, 0.2978, 0.2185], ["C", "2i", 0.3221, 0.1049, 0.7794], ["C", "2i", 0.4001, 0.161, 0.6783], ["C", "2i", 0.3961, 0.725, 0.4568], ["C", "2i", 0.4288, 0.7612, 0.3549], ["C", "2i", 0.4711, 0.2382, 0.4782], ["H", "2i", 0.0646, 0.1352, 0.9451], ["H", "2i", 0.1975, 0.1276, 0.464], ["H", "2i", 0.2931, 0.5416, 0.8883], ["H", "2i", 0.3465, 0.1145, 0.0557], ["H", "2i", 0.3249, 0.7307, 0.3057], ["H", "2i", 0.5046, 0.2704, 0.3998], ["O", "2i", 0.0329, 0.0297, 0.3455], ["O", "2i", 0.0721, 0.4283, 0.7283], ["O", "2i", 0.1466, 0.0299, 0.7739], ["O", "2i", 0.2219, 0.4102, 0.2745], ["O", "2i", 0.3832, 0.1149, 0.8572], ["O", "2i", 0.4854, 0.2388, 0.2349], ["Cl", "2i", 0.1836, 0.6325, 0.5054], ["Cl", "2i", 0.3223, 0.7127, 0.0506]], "relaxed_in": "r²SCAN+rVV10", "starting_structure": "a measured one from the Crystallography Open Database"}, "values": {"refractive_index_at_long_wavelengths": 1.82, "electronic_permittivity": 3.33, "refractive_index_at_589_nm": 1.89, "refractive_index_at_589_nm_by_polarisation": {"at 24° from b": 1.65, "at 35° from c": 1.92, "at 32° from a": 2.09}, "birefringence_at_long_wavelengths": 0.38, "birefringence_at_589_nm": 0.439, "abbe_number": 15, "onset_of_direct_absorption_at_1_per_μm_eV": 3.71, "onset_above_band_gap_eV": 0.08, "onset_of_direct_absorption_at_10_per_μm_eV": 3.88, "direct_absorption_at_589_nm_per_μm": 0, "efficiency_of_an_ideal_solar_cell_0.5_μm_thick_by_direct_absorption_percent": 0.5}, "ground_state": {"method": "r²SCAN+rVV10", "program": "dft", "energy_above_hull_meV_per_atom": 249, "magnetic_order": "none"}, "notes_on_the_results": {"notes": ["Every transition is moved up by 0.78 eV, which makes the least direct gap 3.63 eV, as in HSE06. That is also its band gap.", "The transition across r²SCAN+rVV10's least direct gap, at the zone-boundary point k = (0, 0.5, 0), is forbidden or nearly so: its Kane energy 2|p|²/m is under 0.01 eV. The first transition at that point whose mean Kane energy is 1 eV or more lies 0.37 eV higher.", "Some polarisation reaches 1 per μm at 3.68 eV, and at 3.86 eV all of them do, a spread of 0.18 eV. The first polarisation lies at 26° from a and the last at 15° from b, 87° apart.", "Up to 11 eV, the mean ε₂, smoothed by 0.1 eV, has 5 peaks, of which the lowest in energy and the most prominent are 3.7 at 4.3 eV, 4.4 at 5.0 eV, 3.8 at 6.0 eV and 1.7 at 8.8 eV.", "The remaining notes are on the crystal's structure and ground state.", "Its volume ends 7% smaller than in the measured structure from which it began. The calculation leaves out thermal and zero-point expansion."]}, "run_times": {"this_property": ["HSE06 single point with band energies (60 atoms, 18 k-points, bands at 6 k-points): 50 s on 32 vCPUs (Intel Xeon).", "r²SCAN+rVV10 single point with independent-particle optics (60 atoms, 30 k-points, 280 bands, k·p interpolation between the k-points): 89 s on 16 vCPUs (Intel Xeon).", "r²SCAN+rVV10 single point with independent-particle optics (60 atoms, 30 k-points, 1 k-point for the optics, 88 empty bands): 82 s on 16 vCPUs (Intel Xeon).", "Together these used 72 vCPU-minutes."]}}